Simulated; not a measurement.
{"formula": "MgGa2SnN4", "space_group": "I-42m", "property": "lattice thermal conductivity", "of": {"temperature_K": 600}, "method": {"name": "the phonons' Boltzmann equation with three-phonon, four-phonon and isotope scattering, and wave-like tunnelling between branches, on forces from r²SCAN", "program": "The DFT code, phono3py 4.13 and FourPhonon 1.3, with our own scripts for the force constants", "known_error": "In our test of r²SCAN near 300 K on 44 crystals that are bonded in three dimensions, it lay typically 13% above single crystals' measured values and 50% above polycrystals', and one in ten was off by a factor of 2."}, "notes": ["The crystal is taken as perfectly ordered, and any mixing of its elements on one kind of site, as in a solid solution, would usually lower the conductivity, and greatly if their masses differ widely.", "The conductivity is a mean over directions, for the perfect lattice as it is at 0 K, whether or not that survives to this temperature.", "The force constants were fitted to the forces in 140 randomly displaced supercells, with Born charges found by perturbation theory with r²SCAN.", "The strongest bonds set the cubic forces' share, which says little of a loosely held atom.", "The carriers' medians are weighted by the heat that each mode carries, and that of the free path needn't be the product of the other two. These medians follow whichever modes still carry the heat, so more scattering can raise them.", "Branches are counted from the lowest at each wavevector.", "The phonons' mesh has 1,210 wavevectors, and a listed mode's share of the heat is that of all its equivalent wavevectors together. The modes nearest Γ also stand for the longer waves that the mesh misses, so their shares, and those of the lowest frequencies, depend on the mesh.", "Tunnelling between branches is in the conductivity, and is left out of the shares of the heat and of the medians.", "The grains' walls are taken to scatter every phonon. The values by axis within one grain have the bulk crystal's tunnelling.", "Wavevectors q are in the reciprocal axes of the conventional cell.", "The values leave out spin–orbit coupling.", "The remaining notes are on the crystal's structure and ground state.", "The gap in r²SCAN is typically 20 to 30% too narrow, by our tests."], "values": {"conductivity_W_per_m_K": 30, "conductivity_by_axis_W_per_m_K": {"a": 29, "b": 29, "c": 31}, "isotopically_pure_conductivity_W_per_m_K": 31, "conductivity_in_100_nm_grains_W_per_m_K": 13, "conductivity_by_axis_within_one_100_nm_grain_W_per_m_K": {"a": 14, "b": 14, "c": 13}, "frequency_below_which_heat_is_carried_in_100_nm_grains_cm-1": {"50%": 108, "90%": 216}, "percent_of_heat_by_the_lowest_three_branches_in_100_nm_grains": 72, "lattice_thermal_diffusivity_mm2_per_s": 9.9, "isochoric_heat_capacity_MJ_per_m3_K": 3.0, "heat_carriers": {"median_free_path_nm": 120, "median_speed_km_per_s": 3.9, "median_lifetime_ps": 26, "percent_of_heat_capacity_that_carries_half_the_heat": 0.97}, "frequency_below_which_heat_is_carried_cm-1": {"50%": 81, "90%": 164}, "percent_of_heat_by_frequency_cm-1": {"0 to 50": 27, "50 to 75": 18, "75 to 100": 19, "100 to 125": 16, "125 to 150": 7, "150 to 175": 5, "175 to 200": 3, "200 to 225": 1, "over 225": 4}, "percent_of_heat_by_branch": {"1": 30, "2": 30, "3": 26, "4": 3, "5": 5, "6": 1, "7 to 24": 6}, "modes_that_carry_the_most_heat": [{"branch": 3, "at": "q = (1/11, 0, 1/5)", "equivalent_wavevectors": 8, "frequency_cm-1": 69, "speed_km_per_s": 6.9, "lifetime_ps": 60, "percent_of_heat": 4.2}, {"branch": 3, "at": "q = (1/11, 0, 0)", "equivalent_wavevectors": 4, "frequency_cm-1": 41, "speed_km_per_s": 6.2, "lifetime_ps": 130, "percent_of_heat": 4.0}, {"branch": 2, "at": "q = (1/11, 0, 0)", "equivalent_wavevectors": 4, "frequency_cm-1": 30, "speed_km_per_s": 4.4, "lifetime_ps": 230, "percent_of_heat": 3.6}, {"branch": 1, "at": "q = (1/11, 0, 0)", "equivalent_wavevectors": 4, "frequency_cm-1": 29, "speed_km_per_s": 4.5, "lifetime_ps": 200, "percent_of_heat": 3.3}, {"branch": 3, "at": "q = (0, 0, 1/5)", "equivalent_wavevectors": 2, "frequency_cm-1": 47, "speed_km_per_s": 6.5, "lifetime_ps": 120, "percent_of_heat": 2.3}, {"branch": 2, "at": "q = (1/11, 0, 1/5)", "equivalent_wavevectors": 8, "frequency_cm-1": 47, "speed_km_per_s": 4.7, "lifetime_ps": 67, "percent_of_heat": 2.2}, {"branch": 2, "at": "q = (0, 0, 1/5)", "equivalent_wavevectors": 2, "frequency_cm-1": 31, "speed_km_per_s": 4.3, "lifetime_ps": 220, "percent_of_heat": 1.9}, {"branch": 1, "at": "q = (0, 0, 1/5)", "equivalent_wavevectors": 2, "frequency_cm-1": 31, "speed_km_per_s": 4.3, "lifetime_ps": 220, "percent_of_heat": 1.9}], "heat_capacity_weighted_anharmonic_linewidth_percent_of_frequency": 0.99, "cubic_forces_at_classical_thermal_displacements_percent_of_harmonic": 20, "four_phonon_percent_of_heat_carrying_phonons_scattering": 6, "tunnelling_percent_of_conductivity": 1}, "structure": {"cell": {"a": 4.642, "c": 9.333}, "sites": [["Mg", "2a", 0, 0, 0], ["Ga", "4d", 0, 0.5, 0.25], ["Sn", "2b", 0, 0, 0.5], ["N", "8i", 0.2499, 0.2499, 0.1336]], "relaxed_in": "r²SCAN", "starting_structure": "a calculated one from the Alexandria database"}, "ground_state": {"method": "r²SCAN", "program": "dft", "energy_above_hull_meV_per_atom": 44, "magnetic_order": "none"}, "notes_on_the_results": {"notes": ["The conductivity would be 7% higher without four-phonon scattering, and unchanged in the relaxation-time approximation.", "Our own correction for the longest sound waves, which phono3py's mesh samples poorly, gives 13% of the conductivity.", "By the fitted force constants, the lowest optical mode at Γ is 177 cm⁻¹, moving the atoms mostly perpendicular to c, with 46% of its kinetic energy on Sn and 46% on Ga; and the lowest mode of the waves that double the cell, at q = (1/2, 1/2, 0), is 108 cm⁻¹, with 67% of its kinetic energy on Sn and 22% on Ga.", "A separate calculation of its harmonic spectrum, by frozen waves, found no imaginary mode at its own wavevectors."]}, "run_times": {"this_property": ["Drawing of randomly displaced supercells: 1 s on 4 vCPUs (Intel Xeon).", "r²SCAN single point, 134 runs: from 8 s (24 atoms, 18 k-points) to 27 s (40 atoms, 12 k-points) on 4 vCPUs (AMD EPYC), summing to 35 min.", "r²SCAN single point, 10 runs: from 8 s (24 atoms, 48 k-points) to 21 s (40 atoms, 36 k-points) on 16 vCPUs (AMD EPYC), summing to 2.1 min.", "r²SCAN DFPT permittivity and Born charges with their ground state (8 atoms, 128 k-points, further k-points of its own for the field's response): 26 s on 4 vCPUs (AMD EPYC).", "phono3py and FourPhonon, phonon Boltzmann transport with three-phonon scattering and randomly sampled four-phonon processes, after a fit of force constants to given forces (8 atoms, 1,210 three-phonon q-points): 2.7 min on 16 vCPUs (Intel Xeon).", "Together these used 3.7 vCPU-hours."]}}